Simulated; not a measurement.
{"fragment": "IrCl", "formula": "IrCl", "covered_by": "O*, 10 in the cell, or 9.7 a nm²", "face": "Ir(111)", "about": "Part of a network of reactions for the thermal atomic layer deposition of Ir on itself. The slab was cut from the crystal at rev-vdW-DF2's lattice (a = 3.859 Å), and is 11.1 Å thick, with its lowest 67% of atoms held. In rev-vdW-DF2's tests of this slab with Cl, CO and an adatom, a finer k-mesh than the energies' moved an energy of adsorption by up to 0.02 eV (1.0%), a wider cell (where the site was the same) by 0.05 eV (2.3%), and more held layers by 0.06 eV (2.9%), where the percentages are of those energies' mean size.", "method": "Plane-wave PAW DFT in our DFT code. rev-vdW-DF2 made the structures and vibrations, from starts that learned potentials proposed, and r²SCAN+rVV10, optB88-vdW and RPBE are single points on those structures. optB88-vdW is close kin to rev-vdW-DF2, so their agreement shows little. RPBE has no dispersion, so it binds large fragments too weakly, to the slab and to each other. A star marks what is adsorbed. Energies are electronic, with no zero-point energy unless they say so. PET-MAD ran with D3 dispersion. The slab is Ir96, with its lowest 64 atoms held, in a cell of 1.03 nm² by 27.5 Å, with a dipole correction. Its k-mesh is 2×2 shifted for structures and 3×3 shifted for energies, which are extrapolated from a Gaussian smearing of 0.2 eV. Each energy had a search for lower electronic states. rev-vdW-DF2's also tested for a magnet, and the other methods have spin only where it found one. In a bond or a structure the slab's atoms are marked (s) and the layer's (l), and z is from the slab's highest atom under the layer alone. Atoms count as bonded within 1.22 times the sum of their covalent radii plus 0.1 Å, and hollows of different stacking aren't told apart. Wavenumbers are with the slab held still, so by the reduced mass the stretch of a bond to one of its atoms is too low, by up to about half where that atom is much the lighter. The layer is held still too, so the stretch of a heavy atom's bond to one of its light atoms can be several times too low. The layer's copies are spectators, and whatever the equation names is added to them. Every structure has that same count, which stay whole on the slab but are arranged anew, and its energy is taken against the layer alone, as its own search arranged it, which needn't be the lowest way. What is added can squeeze the spectators into the rest of a small cell, which can cost more than on a wide face at this coverage. Only a metal atom that is added, bare or in a complex, may bond to spectators, and not if one of its ligands is their like. Any other bond to one counts as another species, and so as another step. Whether such a layer would form, or last at a process's temperature, isn't tested here.", "the_layer_alone_in_rev-vdW-DF2": {"copies_by_their_bonds": {"O to 3 Ir": 10}}, "known_errors": ["Against 9 binding energies of H, O and small molecules on Ru, Rh and Ir, derived from measurements, the mean absolute error was 0.33 eV (29% of the mean size) in rev-vdW-DF2, 0.49 (43%) in r²SCAN+rVV10, 0.33 (29%) in optB88-vdW and 0.29 (25%) in RPBE. In rev-vdW-DF2, all of them were too strong. RPBE's error is mostly that of NH₃ and two alkanes, which it binds too weakly or not at all. In rev-vdW-DF2, 7 differences between them of over 0.2 eV (0.61 on average) were 25% off, and 100% had the right sign. So rev-vdW-DF2 missed our pass mark (0.2 eV and 25%, with differences under 50% off and 85% right in sign). Trends between faces are barely tested. No measured case had a halogen, a precursor or a large ligand, or was on Mo or a compound.", "In all 26 whole reactions that were checked against tabulated enthalpies (of metal halides, carbonyls and RuO₄), all four methods put the way from the gaseous precursor to the film too far uphill, by a mean 1.6 to 1.9 eV a molecule (47% to 57% of the mean size). Their spread doesn't show this error, and how it's shared among the steps is unknown.", "That check is of clean faces. Among spectators only two values were checked, water's binding among O on Ru and CO's barrier to burning among O on Rh (with 0.44 of a layer, against the measured 0.5), and the mean absolute error was 0.18 eV (20% of the mean size) in rev-vdW-DF2, 0.33 (37%) in r²SCAN+rVV10, 0.18 (21%) in optB88-vdW and 0.27 (30%) in RPBE. These are too few for a pass.", "A lower arrangement may exist. A fragment that is no step's reactant has seldom had such a start.", "Of 161 random states and tops on covered faces, a search twice as long from another seed found one lower by over 0.1 eV for 29 (18%), by 1.12 eV at most, and only a higher one for 25. It found one for 1 of the 2 that had none.", "In 14 random cases with no spin in the narrower cells, VASP's r²SCAN+rVV10 gave the saddles' heights over their two ends within 0.008 eV of this program's on average (1.0% of their mean size), and 0.04 eV at worst."], "search": "The learned potential PET-MAD relaxed 56 starts, and then 32 changes to the lowest. Some were set aside, as a spectator rose out of contact with the slab (1 start). Another learned potential relaxed the lowest again. DFT relaxed 5 of the proposed structures.", "reaction": "Ir(solid) + HCl(g) → IrCl* + 0.5 H2(g)", "its_energy_eV": {"covered": {"rev-vdW-DF2": 0.33, "r²SCAN+rVV10": 0.44, "optB88-vdW": 0.09, "RPBE": 0.34, "range": "0.35 eV, 117% of their mean size (0.35 eV without RPBE)", "signs": "agree"}, "clean": {"rev-vdW-DF2": 0.02, "r²SCAN+rVV10": -0.05, "optB88-vdW": -0.1, "RPBE": 0.11}}, "rise_from_the_clean_face_eV": {"rev-vdW-DF2": 0.31, "r²SCAN+rVV10": 0.49, "optB88-vdW": 0.18, "RPBE": 0.23, "range": "0.31 eV, 102% of their mean size (0.31 eV without RPBE)", "signs": "agree"}, "in_rev-vdW-DF2": {"bonded": "Ir to 1 Ir; Ir to a spectator's O (×2)", "bonded_on_the_clean_face": "Ir to 3 Ir", "bonds_to_the_slab_Å": {"Ir1–Ir(s)": [2.64]}, "own_bonds_Å": {"Ir1–Cl2": 2.22}, "bader_charge_e": 0.79, "bader_charges_e": {"Ir1": 1.13, "Cl2": -0.34}, "work_function_eV": {"the_layer_alone": 6.36, "with_it": 6.18}, "wavenumbers_cm-1": "56 76 124 161 207 384", "to_the_nearest_spectators_Å": ["Ir1–O(l) 1.83", "Ir1–O(l) 1.84", "Cl2–O(l) 3.43"], "structure_Å": "Ir1 0.00 0.00 2.37; Cl2 1.72 -0.98 3.37; Ir(s) 0.84 -0.47 -0.08; O(l) -0.29 1.75 1.91; O(l) -1.66 -0.62 1.90; O(l) 3.57 0.98 1.25"}, "run_times": ["a search for a fragment's layers with the learned potential PET-MAD (114 atoms): 1,346 s on 16 vCPUs (AMD EPYC).", "anneals by molecular dynamics, and relaxations with a learned potential, and not DFT (106 atoms): 139 s on one shared H100.", "relaxations with a learned potential, and not DFT, 2 runs (106 to 108 atoms): 1 to 2 s each on one shared H100.", "rev-vdW-DF2 relaxation of a slab in our DFT code, 10 runs (106 to 108 atoms): 68 to 855 s each on 16 vCPUs (AMD EPYC, Intel Xeon).", "rev-vdW-DF2 single point on a slab in our DFT code, with a search for lower electronic states, 3 runs (106 to 108 atoms): 48 to 1,903 s each on 16 vCPUs (AMD EPYC, Intel Xeon).", "a search for a fragment's poses with the learned potential PET-MAD (98 atoms): 146 s on 16 vCPUs (AMD EPYC).", "a search for a fragment's poses among spectators with the learned potential PET-MAD (108 atoms): 300 s on 16 vCPUs (AMD EPYC).", "r²SCAN+rVV10 single point on a slab in our DFT code, with a search for lower electronic states, 2 runs (106 to 108 atoms): 225 to 581 s each on 16 vCPUs (AMD EPYC, Intel Xeon).", "optB88-vdW single point on a slab in our DFT code, with a search for lower electronic states, 2 runs (106 to 108 atoms): 71 to 95 s each on 16 vCPUs (AMD EPYC).", "RPBE single point on a slab in our DFT code, with a search for lower electronic states, 2 runs (106 to 108 atoms): 48 to 55 s each on 16 vCPUs (AMD EPYC).", "rev-vdW-DF2 force constants of an adsorbate by finite differences in our DFT code (108 atoms): 392 s on 16 vCPUs (AMD EPYC)."]}